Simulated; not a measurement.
{"formula": "Cr5Rh6Cu", "space_group": "Immm", "property": "electric field gradients and quadrupole couplings", "method": {"name": "r²SCAN", "program": "dft", "known_error": "In our tests on 74 crystals, none a known magnet or with a U, 83 quadrupole couplings lay typically 10% from the measured ones, but small ones can be far off, and in four salts with nearly degenerate d orbitals Fe's Mössbauer splittings were mostly 1.6 to 3 times too large."}, "notes": ["The gradients are for atoms at rest. Vzz is the tensor's principal value of largest size. A coupling is the size of eQVzz/h, for the isotope's tabulated quadrupole moment Q (Stone, IAEA, INDC(NDS)-0833, 2021). A site's number counts its element's sites in the structure's order.", "The gradients are those of the magnetic state, whose order, uneven filling of the orbitals or slight distortion can give a site a gradient or an asymmetry that the structure's symmetry forbids. Where it makes a site's atoms differ, the largest is given. An NQR line leaves out the hyperfine field of that order, which would split it.", "The remaining notes are on the crystal's structure and ground state.", "r²SCAN puts the magnetic metals Cr, Fe and Co too low in energy beside many of their compounds, so one that has been made can seem unstable, most of all where that element is among its competing phases.", "r²SCAN can give a metal moments that are too large, or that the real one lacks, and can choose the wrong order.", "r²SCAN's large moments on Cr made several metals' volumes over 5% too large in our tests."], "caution": "Some of these results are doubtful; see the notes after them.", "structure": {"cell": {"a": 3.85, "b": 7.245, "c": 11.546}, "sites": [["Cr", "2a", 0, 0, 0], ["Cr", "4i", 0, 0, 0.3312], ["Cr", "4j", 0.5, 0, 0.1637], ["Rh", "4h", 0, 0.2448, 0.5], ["Rh", "8l", 0, 0.2528, 0.1657], ["Cu", "2d", 0.5, 0, 0.5]], "relaxed_in": "r²SCAN", "starting_structure": "a calculated one from the Alexandria database"}, "values": {"sites": {"Cr1": {"Vzz_1e21_V_per_m2": -0.88, "asymmetry": 0.71, "isotope": "53Cr", "quadrupole_coupling_size_MHz": 3.19, "highest_NQR_line_MHz": 1.72}, "Cr2": {"Vzz_1e21_V_per_m2": -0.97, "asymmetry": 0.24, "isotope": "53Cr", "quadrupole_coupling_size_MHz": 3.52, "highest_NQR_line_MHz": 1.78}, "Cr3": {"Vzz_1e21_V_per_m2": -0.87, "asymmetry": 0.08, "isotope": "53Cr", "quadrupole_coupling_size_MHz": 3.14, "highest_NQR_line_MHz": 1.57}, "Rh1": {"Vzz_1e21_V_per_m2": -3.15, "asymmetry": 0.91}, "Rh2": {"Vzz_1e21_V_per_m2": 3.72, "asymmetry": 0.29}, "Cu": {"Vzz_1e21_V_per_m2": -0.86, "asymmetry": 0.93, "Vzz_axis": "along b", "isotope": "63Cu", "quadrupole_coupling_size_MHz": 4.55, "highest_NQR_line_MHz": 2.58}}}, "ground_state": {"method": "r²SCAN", "program": "dft", "energy_above_hull_meV_per_atom": 25, "magnetic_order": "antiferromagnetic"}, "notes_on_the_results": {"notes": ["At Cu, a coarser mesh of k-points changes the gradient by 7%.", "By Löwdin's projections, Cu's d orbitals hold 9.67 electrons, and dxy + dx²−y² − (dxz + dyz)/2 − dz² is +0.01, with z along the axis of Vzz. These counts move charge from anions to cations, so they compare only between sites with like neighbours, and to about 0.03 electron. A positive imbalance makes Vzz more positive, but uneven p orbitals, which aren't counted, often outweigh it.", "At Cr1, Cr2, Cr3, Rh1 and Rh2, a coarser mesh of k-points may change the gradient by up to a quarter, or by 0.04 × 10²¹ V/m² where it is small.", "Where the asymmetry is near 1, Vzz's sign and axis say little."]}, "run_times": {"this_property": ["r²SCAN single point with electric field gradients, 2 runs (24 atoms, spin-polarised): 68 s (270 k-points) and 3.1 min (576 k-points) on 16 vCPUs (Intel Xeon).", "r²SCAN single point (24 atoms, 270 k-points, spin-polarised): 64 s on 16 vCPUs (AMD EPYC).", "Together these used 86 vCPU-minutes."]}}